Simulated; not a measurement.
{"formula": "Ag5InGa2", "space_group": "Immm", "property": "orbital make-up of the electronic states", "method": {"name": "r²SCAN, with Löwdin's projections of the states", "program": "our DFT code", "known_error": "In our tests on 61 crystals, our DFT code and VASP agreed within 0.05 eV on a centre and 1 point on a share nine times in ten, but another choice of orbitals often changes a share by 10 to 60% of itself, and typically moves a centre by 0.1 eV, or by 0.3 for an early metal's d and 0.7 for a metal's p."}, "notes": ["Our DFT code projects the states on free atoms' orbitals, made orthogonal by Löwdin's method, and our own script averages over energy, so counts and shares are approximate.", "A shell's centre is the mean energy of the middle 80% of its filled states, over all its element's atoms, and its marks are the means around their 10% and 90% points. Its count includes its share of the bonds, so a formally empty shell has one too.", "Energies are from the Fermi level, and states are counted down to −12 eV, or −17 for In 5s, In 5p, Ga 4s and Ga 4p. A shell may have gaps between its marks, so its centre is a mean and needn't be a level. Weight in a distant band can pull a mark far out, and the centre too.", "Densities of states are of both spins, and are converged to about 5%, except beside narrow peaks and in dips. Those at the Fermi level are averaged over about 0.1 eV, so beside a steep edge they take in its tail.", "The rest of the states lies in shells that aren't named, such as most elements' outer s, or in no orbital, as between the atoms. Most metals' empty p shells aren't projected on, so their neighbours' counts and shares take in part of that weight.", "These states are calculated without spin–orbit coupling, which would split In 5p."], "values": {"filled_shells": {"Ag 4d": {"electrons_per_atom": 9.8, "centre_eV": -5.24, "lower_mark_eV": -6.4, "upper_mark_eV": -4.0}, "In 5s": {"electrons_per_atom": 1.2, "centre_eV": -5.53, "lower_mark_eV": -9.4, "upper_mark_eV": -0.9}, "In 5p": {"electrons_per_atom": 2.2, "centre_eV": -3.94, "lower_mark_eV": -8.3, "upper_mark_eV": -0.8}, "Ga 4s": {"electrons_per_atom": 1.4, "centre_eV": -6.29, "lower_mark_eV": -9.5, "upper_mark_eV": -1.4}, "Ga 4p": {"electrons_per_atom": 2.4, "centre_eV": -3.74, "lower_mark_eV": -7.6, "upper_mark_eV": -0.6}}, "states_at_the_fermi_level_per_eV_per_atom": 0.29, "mean_states_per_eV_per_atom_in_ranges_from_the_fermi_level": {"−1.5 to 0 eV": 0.28, "−0.3 to 0 eV": 0.27, "0 to 0.3 eV": 0.27, "0 to 1.5 eV": 0.31}, "shares_at_the_fermi_level_percent": {"Ga 4p": 35, "In 5p": 12, "Ag 4d": 11, "Ga 4s": 9, "In 5s": 9, "the rest": 25}, "states_at_the_fermi_level_per_eV_per_atom_of_its_element": {"Ag 4d": 0.051, "In 5s": 0.2, "In 5p": 0.27, "Ga 4s": 0.1, "Ga 4p": 0.4}}, "structure": {"cell": {"a": 2.97, "b": 8.818, "c": 10.928}, "sites": [["Ag", "2a", 0, 0, 0], ["Ag", "8l", 0, 0.2629, 0.3675], ["In", "2d", 0.5, 0, 0.5], ["Ga", "4i", 0, 0, 0.2429]], "relaxed_in": "r²SCAN", "starting_structure": "a calculated one from the Alexandria database"}, "ground_state": {"method": "r²SCAN", "program": "our DFT code", "energy_above_hull_meV_per_atom": 56, "magnetic_order": "none"}, "notes_on_the_results": {"notes": ["Within 1.5 eV of the Fermi level the density of states, per eV and atom and averaged over about 0.1 eV, is highest (0.34) at +0.70 eV. Within 1.5 eV of the Fermi level it is lowest (0.26) at −0.50 eV."]}, "run_times": {"this_property": ["Our DFT code, r²SCAN single point with density of states (8 atoms, 13×13×13 k-mesh, 23×23×23 k-mesh for the density of states): 86 s on 16 vCPUs (AMD EPYC)."]}}